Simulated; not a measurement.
{"formula": "C6H20CuNiO16", "space_group": "P-1", "property": "magnetic ordering temperature, exchange couplings and magnons", "method": {"name": "r²SCAN+U+rVV10 (U = 2.4 eV on Ni) fit to collinear orders' energies, with a classical Monte Carlo", "program": "The DFT code and UppASD 6.0.2", "known_error": "On oxides and fluorides with a U it was mostly too low, and came within a quarter of the measured ordering temperature for 7 of 9 in our first test but only 1 of 11 in a second, where it gave 0.1 to 2 times the measured one, and it was far too high for a ferromagnetic iodide."}, "notes": ["These values belong to the calculated collinear order, which may well not be the real one, and another order would have others.", "The couplings are from the energies of collinear orders, with the relaxed crystal held. 18 runs were made, in cells of up to 88 atoms. The k-meshes have 16 to 30 points.", "This fit gave KCuF₃ five times its measured temperature, so with spins on Cu its temperatures may be far too high.", "The model leaves out anisotropy, which can hold a collinear order against a small gain.", "The Curie–Weiss temperature is much rougher than an ordering temperature, and can have the wrong sign where couplings compete.", "A coupling's neighbours are the number of such pairs that an atom of its first site has, on average.", "With a U the couplings and magnons may still be too strong. Classical spins order too low, which can hide that in the temperature.", "The remaining notes are on the crystal's structure and ground state.", "r²SCAN binds monovalent Cu in oxides too weakly against divalent Cu and the metal, by about 0.1 eV for each Cu atom in our test against measurement. So it makes Cu₂O unstable against CuO and Cu, though the real one is stable.", "r²SCAN+U+rVV10 can choose the wrong magnetic order, or give one to a crystal that really has none."], "caution": "Some of these results are doubtful; see the notes after them.", "structure": {"cell": {"a": 5.135, "b": 7.437, "c": 10.06, "alpha": 107.08, "beta": 97.59, "gamma": 97.21}, "sites": [["Cu", "1a", 0, 0, 0], ["Ni", "1b", 0, 0, 0.5], ["H", "2i", 0.1618, 0.5456, 0.3153], ["H", "2i", 0.2268, 0.9804, 0.7352], ["H", "2i", 0.2539, 0.9628, 0.2848], ["H", "2i", 0.2657, 0.3422, 0.6785], ["H", "2i", 0.2832, 0.4841, 0.1564], ["H", "2i", 0.2782, 0.2851, 0.8838], ["H", "2i", 0.308, 0.8039, 0.6273], ["H", "2i", 0.3393, 0.3112, 0.5255], ["H", "2i", 0.403, 0.8534, 0.3753], ["H", "2i", 0.4828, 0.177, 0.9443], ["C", "2i", 0.1221, 0.6261, 0.8654], ["C", "2i", 0.1558, 0.4278, 0.2199], ["C", "2i", 0.2934, 0.2783, 0.2586], ["O", "2i", 0.1637, 0.8808, 0.6422], ["O", "2i", 0.1971, 0.789, 0.9592], ["O", "2i", 0.2317, 0.8923, 0.3527], ["O", "2i", 0.2524, 0.1065, 0.1764], ["O", "2i", 0.2711, 0.5034, 0.845], ["O", "2i", 0.2936, 0.2452, 0.5929], ["O", "2i", 0.3024, 0.1595, 0.8897], ["O", "2i", 0.457, 0.3319, 0.3722]], "relaxed_in": "r²SCAN+U+rVV10 (U = 2.4 eV on Ni)", "starting_structure": "a measured one from the Crystallography Open Database"}, "values": {"curie_temperature_K": null, "mean_field_temperature_K": null, "curie_weiss_temperature_K": -0.15, "model_keeps_the_order": false, "magnon_bandwidth_meV": null, "mean_spins_with_what_they_induce_μB": {"Cu": 1.0, "Ni": 2.0}, "chief_couplings": [{"pair": "Cu–Ni", "distance_Å": 5.03, "neighbours": 2, "J_meV": 0.02}, {"pair": "Cu–Ni", "distance_Å": 6.7, "neighbours": 2, "J_meV": 0.02}, {"pair": "Cu–Ni", "distance_Å": 7.66, "neighbours": 2, "J_meV": -0.02}, {"pair": "Cu–Ni", "distance_Å": 8.28, "neighbours": 2, "J_meV": -0.03}, {"pair": "Cu–Cu", "distance_Å": 7.44, "neighbours": 2, "J_meV": 0.02}, {"pair": "Cu–Cu", "distance_Å": 8.49, "neighbours": 2, "J_meV": -0.02}, {"pair": "Ni–Ni", "distance_Å": 7.44, "neighbours": 2, "J_meV": -0.01}]}, "ground_state": {"method": "r²SCAN+U+rVV10", "program": "dft", "energy_above_hull_meV_per_atom": 46, "magnetic_order": "ferromagnetic", "kind_of_order_is_decided_in_this_method": false}, "notes_on_the_results": {"notes": ["They are fitted to E = −Σ J e·e over pairs of unit vectors, so a positive J favours parallel spins. There are 10 couplings, out to 8.5 Å, which take in those of longer bonds. Of the couplings, 3 are too small to tell from none, and taken as none. The fit has no separate term for one bond within that reach, at 7.65 Å, so its coupling is either missing or taken in by others. The fit misses the energies by 0.01 meV per spin, where those energies span 0.15 meV per spin. One of the orders lies 0.10 meV per spin below the calculated order.", "All of one atom's couplings add up to: Cu −0.03, Ni −0.05 meV.", "Cooled in UppASD, the model ends in another collinear order, 0.10 meV per spin below this order. In that state the Cu–Ni pairs at 7.66 Å that are parallel in this order have a mean cosine of −1.00, and the Cu–Ni pairs at 8.28 Å that are parallel in this order have a mean cosine of −1.00.", "In a classical Monte Carlo (UppASD) the cooled state orders at 0.49 K, against 0.65 K in mean field. Since that state isn't the collinear order that was calculated, neither of its temperatures is given as a value.", "With the same couplings, quantum spins that all had one S would have mean-field and Curie–Weiss temperatures (S + 1)/S times as large as these classical ones. But the model's moments differ in size, and if the real spins do too, no such factor holds.", "The remaining notes are on the crystal's structure and ground state.", "The magnetic order is undecided, since the lowest states are too close to rank with confidence.", "The crystal has moments on Cu, which has no U, and in our tests on such compounds the gap in r²SCAN+U+rVV10 was typically a third of HSE06's."]}, "run_times": {"this_property": ["r²SCAN+U+rVV10 single point, 18 runs (spin-polarised): from 11 s (44 atoms, 30 k-points) to 44 s (88 atoms, 18 k-points) on 16 vCPUs, summing to 6.8 min.", "UppASD, classical Heisenberg Monte Carlo temperature scan with the model's ground state (2 spins and 11 couplings per cell, supercells of some thousands of spins): 40 s on 16 vCPUs (AMD EPYC).", "Together these used 2.0 vCPU-hours."]}}